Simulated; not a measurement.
{"material": "I-42d SiO₂(100) on Fm-3m Rh(111)", "what": "A dielectric film's permittivity, and the inverse capacitance of its ideal interface, calculated in r²SCAN+rVV10", "check_against_measurements": "The interface capacitance from this method failed its check against measurements, so it is only an ideal, abrupt interface's and shouldn't be taken for a real device's. On six measured capacitors it did worse than guessing, being about 60 m²/F too low for two of amorphous Al₂O₃, for which sapphire stood in, and from 7 too low to 9 too high for the others. The permittivities were far better than guessing, but also missed the bars that were set beforehand: the static one through a few crystals with soft modes, and the electronic one narrowly.", "cell": {"method": "Both lattices are from r²SCAN+rVV10 in VASP, and the electrode is strained to fit the film. This is the pair's smallest fit, whose faces needn't be those that would grow. The learned potential PET-MAD, with D3's dispersion, relaxed 32 placings and chose the endings and how the two lie. r²SCAN+rVV10 in our DFT code then relaxed the stack to 0.01 eV/Å, within any symmetry that it nearly had, and with the electrode's last 3 Å held where that potential left it. The DFT runs have no spin. It wasn't searched for unstable modes, and nothing tests whether the two would react.", "film": {"bulk_lattice_lengths_A": [4.886, 4.886, 7.298], "atoms": 108, "thickness_between_outer_atoms_A": 21.6, "plane_at_the_interface_before_relaxing": "2 O"}, "electrode": {"bulk_lattice_lengths_A": [3.795, 3.795, 3.795], "atoms": 55, "thickness_between_outer_atoms_A": 8.7, "plane_at_the_interface_before_relaxing": "11 Rh", "strain_in_the_plane": "+4.8% and −0.8%"}, "shortest_distance_across": "2.08 Å, from the electrode's Rh to the film's O"}, "with_frozen_ions": {"method": "r²SCAN+rVV10, with electrons and then holes drawn in by a charged sheet over the film. The ions are frozen.", "program": "our DFT code", "no_value": "The gate changed the filling of the film's own levels by more than our limit, which is 2% of the added carriers, with both electrons and holes. That says nothing of a real stack's leakage, since this functional's gaps are too narrow and the levels may belong to the film's cut faces."}, "bulk_crystal": {"method": "The dielectric response of the film's bulk crystal in r²SCAN+rVV10, along the film's normal, at 0 K and in a fixed cell", "program": "our DFT code", "known_error": "Against measurements, the electronic value was 5% too high on average (41 crystals). The static one was a median of 5% off (43), but up to 60% too high where a mode is soft, and over three times too high in rutile.", "pressure_at_this_lattice_GPa": -0.3, "static_permittivity": 3.75, "electronic_permittivity": 2.2}, "structure": {"about": "As relaxed above. The first 108 atoms are the film's.", "cell_in_the_plane_A": [[0.0, 7.298], [-9.771, 0.0]], "symbols": "O O Si Si O O O O Si Si O O O O Si Si O O O O Si Si O O O O Si Si O O O O Si Si O O O O Si Si O O O O Si Si O O O O Si Si O O O O Si Si O O O O Si Si O O O O Si Si O O O O Si Si O O O O Si Si O O O O Si Si O O O O Si Si O O O O Si Si O O O O Si Si O O Rh Rh Rh Rh Rh Rh Rh Rh Rh Rh Rh Rh Rh Rh Rh Rh Rh Rh Rh Rh Rh Rh Rh Rh Rh Rh Rh Rh Rh Rh Rh Rh Rh Rh Rh Rh Rh Rh Rh Rh Rh Rh Rh Rh Rh Rh Rh Rh Rh Rh Rh Rh Rh Rh Rh", "positions_A": "-3.22 4.47 37.77; -1.21 6.35 37.10; -2.52 5.33 36.73; -5.01 6.96 36.18; -3.53 6.53 36.02; -0.54 0.93 35.30; -1.89 4.65 35.35; -3.63 2.73 34.65; -4.86 1.87 34.08; -2.43 3.70 34.17; -1.20 2.81 33.60; -3.00 4.62 32.96; -4.37 0.96 32.85; -1.21 6.41 32.21; -2.44 5.48 31.72; 0.00 7.32 31.65; -3.65 6.39 31.15; -0.53 0.90 30.40; -1.91 4.50 30.57; -3.68 2.72 29.75; -0.01 1.85 29.20; -2.45 3.66 29.30; -1.24 2.78 28.71; -2.98 4.69 28.17; -4.39 0.98 27.91; -1.21 6.46 27.33; -2.43 5.50 26.89; -4.89 0.00 26.73; -3.65 6.36 26.28; -0.52 0.89 25.48; -1.89 4.45 25.79; -3.68 2.72 24.93; -0.05 1.84 24.25; -2.47 3.68 24.49; -1.28 2.81 23.84; -3.02 4.78 23.45; -4.31 1.06 22.99; -1.13 6.21 22.32; -2.49 5.39 22.05; -4.79 0.09 21.78; -3.59 6.38 21.40; -0.53 0.70 20.47; -2.24 4.12 21.09; -3.90 2.97 19.38; -9.82 1.87 19.46; -2.49 3.71 19.55; -1.33 2.74 19.04; -2.42 5.08 18.72; -4.71 0.96 17.87; -1.36 7.14 17.47; -2.21 5.77 17.29; -5.07 7.06 16.81; -3.72 6.08 16.73; -1.45 4.83 16.22; -8.11 4.43 37.70; -6.10 6.32 37.09; -7.41 5.32 36.70; -0.13 6.99 36.19; -8.42 6.55 36.03; -5.43 0.90 35.28; -6.78 4.69 35.29; -8.51 2.75 34.64; -9.75 1.89 34.08; -7.31 3.71 34.14; -6.08 2.80 33.60; -7.87 4.58 32.90; -9.26 0.96 32.86; -6.10 6.41 32.21; -7.33 5.49 31.69; -4.88 7.31 31.64; -8.54 6.41 31.15; -5.41 0.87 30.38; -6.79 4.56 30.49; -8.56 2.75 29.77; -4.90 1.83 29.18; -7.34 3.67 29.26; -6.13 2.76 28.70; -7.89 4.63 28.09; -9.24 1.00 27.94; -6.11 6.40 27.29; -7.35 5.48 26.82; 0.01 0.04 26.75; -8.55 6.39 26.26; -5.40 0.82 25.43; -6.83 4.46 25.68; -8.57 2.72 24.74; -4.87 1.83 24.29; -7.32 3.67 24.37; -6.10 2.77 23.81; -7.76 4.74 23.25; -9.40 0.95 22.97; -6.04 6.52 22.32; -7.25 5.53 21.94; 0.00 -0.07 21.78; -8.47 6.39 21.35; -5.20 0.94 20.48; -6.75 4.45 20.84; -8.70 2.76 20.24; -5.05 1.87 19.16; -7.49 3.64 19.65; -6.42 2.68 18.91; -8.14 4.71 18.61; -9.16 1.35 18.07; -6.18 6.12 17.58; -7.60 5.40 17.26; 0.01 0.50 16.81; -8.64 6.54 16.71; -7.51 4.24 16.13; -1.74 1.92 6.00; -2.00 3.48 8.11; -0.50 3.03 10.27; -1.65 1.98 12.46; -1.89 3.49 14.60; -9.73 7.23 6.00; -0.22 1.49 8.11; -8.48 1.07 10.24; -9.68 7.24 12.45; -0.16 1.45 14.69; -0.85 4.57 6.00; -1.11 6.13 8.11; -9.38 5.70 10.26; -0.73 4.57 12.42; -1.04 6.09 14.51; -7.07 0.59 6.00; -7.33 2.15 8.11; -5.81 1.72 10.26; -7.03 0.61 12.42; -7.24 2.12 14.52; -7.95 5.24 6.00; -8.22 6.79 8.11; -6.70 6.38 10.26; -7.86 5.27 12.38; -8.11 6.86 14.54; -8.84 2.58 6.00; -9.10 4.14 8.11; -7.59 3.71 10.24; -8.77 2.58 12.42; -8.98 4.13 14.53; -4.40 1.26 6.00; -4.66 2.81 8.11; -3.15 2.39 10.24; -4.30 1.28 12.40; -4.58 2.80 14.53; -5.29 5.90 6.00; -5.55 0.16 8.11; -4.02 7.05 10.25; -5.22 5.91 12.43; -5.46 0.23 14.60; -6.18 3.25 6.00; -6.44 4.80 8.11; -4.93 4.37 10.27; -6.10 3.25 12.41; -6.34 4.83 14.51; -2.62 6.56 6.00; -2.89 0.82 8.11; -1.38 0.38 10.25; -2.54 6.59 12.41; -2.79 0.89 14.52; -3.51 3.91 6.00; -3.77 5.47 8.11; -2.29 5.03 10.25; -3.42 3.94 12.46; -3.75 5.50 14.53"}, "run_times": ["structure search with the learned potential PET-MAD and D3 (163 atoms): 650 s on 16 vCPUs (AMD EPYC).", "r²SCAN+rVV10 relaxation of the stack in our DFT code (163 atoms): 665 s on 32 vCPUs (AMD EPYC).", "r²SCAN+rVV10 gating of the stack with frozen ions in our DFT code, 2 runs (163 atoms): 547 to 549 s each on 32 vCPUs (AMD EPYC).", "r²SCAN+rVV10 dielectric response of the bulk crystal in our DFT code (6 atoms): 30 s on 16 vCPUs (AMD EPYC)."]}